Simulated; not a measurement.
{"formula": "Sn6SiO8", "space_group": "P6_3mc", "property": "Seebeck coefficient against doping and temperature", "of": {"carriers": "holes"}, "method": {"name": "Boltzmann equation at a constant relaxation time, on HSE06's bands with spin–orbit coupling, as our own script fitted them to its levels and r²SCAN's", "program": "The DFT code and BoltzTraP2 26.3.1", "known_error": "In our only tests with gaps over 1 eV in r²SCAN, on three oxides and TiCoSb, whose gaps reach 2.2 eV, it fell short of all 14 measured coefficients, typically by a third. Our checks add no k-points between the lines that a note describes, so a value can occasionally be off by several times what they show, above all where many bands cross near an edge, as in a supercell."}, "notes": ["Each mass is that of one parabolic band with as many holes and the same conductivity or Seebeck coefficient.", "The values without an axis are for grains of all orientations side by side.", "While one sign of carrier conducts, the coefficient depends on how the relaxation time changes with energy, and not on its length. The second set of values has scattering in proportion to the density of states, which in doped crystals missed measurements by more, nearly always falling short, and sometimes had the wrong sign.", "The highest power factor is sought among the dopings of 10¹⁷ to 10²¹ per cm³ that give the coefficient the carriers' own sign, and leave the Fermi level within 0.5 eV of the gap.", "Doping only moves the Fermi level in the static crystal's bands, which is crude at 10²¹ per cm³. Phonon drag and polarons are left out, and whether the crystal can be so doped or so heated isn't calculated.", "The remaining notes are on the crystal's structure and ground state.", "The gap in r²SCAN is typically 20 to 30% too narrow, by our tests."], "values": {"net_doping_per_cm3": [1e+18, 1e+19, 1e+20, 1e+21], "seebeck_coefficient_microvolt_per_K": {"300 K": [728, 530, 330, 125], "600 K": [761, 563, 364, 160], "900 K": [786, 587, 388, 187]}, "seebeck_coefficient_with_scattering_by_density_of_states_microvolt_per_K": {"300 K": [717, 519, 321, 120], "600 K": [764, 566, 367, 167], "900 K": [801, 602, 404, 207]}, "seebeck_coefficient_by_axis_microvolt_per_K": {"a": {"300 K": [724, 526, 326, 119], "600 K": [755, 557, 358, 153], "900 K": [780, 581, 382, 181]}, "c": {"300 K": [734, 536, 337, null], "600 K": [null, null, null, null], "900 K": [794, 596, 397, null]}}, "conductivity_over_relaxation_time_1e18_per_ohm_m_s": {"300 K": [0.0083, 0.083, 0.82, 7.5], "600 K": [0.0061, 0.061, 0.6, 5.4], "900 K": [0.0047, 0.047, 0.47, 4.2]}, "conductivity_over_relaxation_time_by_axis_1e18_per_ohm_m_s": {"a": {"300 K": [0.0079, 0.079, 0.78, 7.1], "600 K": [0.0056, 0.055, 0.55, 4.8], "900 K": [0.0042, 0.042, 0.41, 3.7]}, "c": {"300 K": [0.009, 0.09, 0.9, null], "600 K": [null, null, null, null], "900 K": [0.0058, 0.058, 0.57, null]}}, "fermi_level_below_the_valence_band_top_eV": {"300 K": [-0.16, -0.1, -0.04, 0.03], "600 K": [-0.37, -0.25, -0.13, 0.0], "900 K": [-0.6, -0.42, -0.24, -0.04]}, "conductivity_mass_in_electron_masses": {"300 K": [3.4, 3.4, 3.4, 3.7], "600 K": [4.6, 4.6, 4.7, 5.2], "900 K": [6.0, 6.0, 6.0, 6.7]}, "seebeck_mass_in_electron_masses": {"300 K": [6.2, 6.1, 6.0, 4.8], "600 K": [4.0, 4.0, 3.9, 3.4], "900 K": [3.2, 3.2, 3.2, 2.9]}, "highest_power_factor_over_relaxation_time_1e10_W_per_m_K2_s": {"300 K": 14, "600 K": 15, "900 K": 15}, "doping_at_that_power_factor_per_cm3": {"300 K": 5e+20, "600 K": 7e+20, "900 K": 9e+20}, "seebeck_coefficient_at_that_power_factor_microvolt_per_K": {"300 K": 188, "600 K": 198, "900 K": 197}, "gap_of_these_bands_eV": 2.52}, "structure": {"cell": {"a": 7.321, "c": 11.847}, "sites": [["Sn", "6c", 0.1723, 0.8277, 0], ["Sn", "6c", 0.4941, 0.5059, 0.2425], ["Si", "2b", "1/3", "2/3", 0.499], ["O", "2b", "1/3", "2/3", 0.3601], ["O", "2b", "1/3", "2/3", 0.9781], ["O", "6c", 0.1933, 0.8067, 0.1744], ["O", "6c", 0.4559, 0.5441, 0.546]], "relaxed_in": "r²SCAN", "starting_structure": "a measured one from the Crystallography Open Database"}, "ground_state": {"method": "r²SCAN", "program": "dft", "energy_above_hull_meV_per_atom": 45, "magnetic_order": "none"}, "notes_on_the_results": {"notes": ["The bands are r²SCAN's, corrected by a fit to HSE06's own levels at 36 k-points. Near the edges the fit misses a point that is left out of it by about 1 meV, on average.", "The bands have a gap of 2.52 eV, against a gap of 2.07 eV in r²SCAN with spin–orbit coupling.", "Within 0.3 eV of their top, the valence bands have maxima at Γ (one valley), at Γ (one valley, 0.02 eV lower), at L (3 valleys, with one spin, 0.07 eV lower) and at A (one valley, shared by 3 bands of one spin, 0.16 eV lower). Valleys with a barrier of under 15 meV between them count as one. Where the coupling parts the spins, a valley that is named for a point may lie beside it. Where two bands cross, the interpolation can make the crossing look like a valley.", "The sums count the calculated bands' states within 1.2 eV of the band edges, with BoltzTraP2's limit on the Fermi function's argument (fd._FD_XMAX) set to 60. For the second set, our script finds the mean squared velocity at each energy in bins of 0.005 meV, on up to eight randomly shifted k-meshes.", "BoltzTraP2 interpolated the bands from 126 k-points that symmetry leaves distinct, and misses further points near the edges by about 2 meV. The crystal's lattice planes lie up to 11.8 Å apart, so each k-point near a band edge was put on a line of 16 across the zone, at right angles to those planes. As a check, the sums were repeated with lines of half as many, and with a Fourier series that is smoother from one line to the next, each time with other random shifts. That changes the given tables of Seebeck coefficients and conductivities by 5% or less, with a coefficient's size taken as at least 86 μV/K and at most 500. Any that it changes by over 5%, or doesn't give, is null, as is an axis's coefficient wherever its conductivity is. So is any mass or power factor that rests on one, or itself changes by over 10%, or whose best doping isn't settled."]}, "run_times": {"this_property": ["r²SCAN+SOC single point with band energies, 6 runs (30 atoms, 32 k-points): from 56 s (bands at 6 k-points) to 3.6 min (bands at 39 k-points) on 16 vCPUs, summing to 11 min.", "Gaussian-process model of a hybrid's correction to the bands, 3 runs: 1 to 2 s each on 4 vCPUs, summing to 4 s.", "HSE06+SOC single point with band energies, 5 runs (30 atoms, 18 k-points, bands at 6 k-points, light settings): 12 to 15 min each on 16 vCPUs (AMD EPYC), summing to 66 min.", "BoltzTraP2, band interpolation and Boltzmann transport, 3 runs (30 atoms, 24 bands): from 15 s (126 irreducible k-points) to 16 s (70 irreducible k-points) on 4 vCPUs (AMD EPYC), summing to 47 s.", "BoltzTraP2, band interpolation and search for valleys (30 atoms, 24 bands, 54 irreducible k-points): 3 s on 4 vCPUs (AMD EPYC).", "Together these used 21 vCPU-hours."]}}